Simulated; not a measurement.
{"formula": "HfZrSbAs", "space_group": "P6_3mc", "property": "orbital make-up of the electronic states", "method": {"name": "r²SCAN, with Löwdin's projections of the states", "program": "our DFT code", "known_error": "In our tests on 61 crystals, our DFT code and VASP agreed within 0.05 eV on a centre and 1 point on a share nine times in ten, but another choice of orbitals often changes a share by 10 to 60% of itself, and typically moves a centre by 0.1 eV, or by 0.3 for an early metal's d and 0.7 for a metal's p."}, "notes": ["Our DFT code projects the states on free atoms' orbitals, made orthogonal by Löwdin's method, and our own script averages over energy, so counts and shares are approximate.", "A shell's centre is the mean energy of the middle 80% of its filled states, over all its element's atoms, and its marks are the means around their 10% and 90% points. Its count includes its share of the bonds, so a formally empty shell has one too.", "Energies are from the Fermi level, and states are counted down to −17 eV. A shell may have gaps between its marks, so its centre is a mean and needn't be a level. Weight in a distant band can pull a mark far out, and the centre too.", "Densities of states are of both spins, and are converged to about 5%, except beside narrow peaks and in dips. Those at the Fermi level are averaged over about 0.1 eV, so beside a steep edge they take in its tail.", "The rest of the states lies in shells that aren't named, such as most elements' outer s, or in no orbital, as between the atoms. Most metals' empty p shells aren't projected on, so their neighbours' counts and shares take in part of that weight.", "These states are calculated without spin–orbit coupling, which would split Hf 5d and Sb 5p."], "values": {"filled_shells": {"Hf 5d": {"electrons_per_atom": 3.1, "centre_eV": -3.05, "lower_mark_eV": null, "upper_mark_eV": -0.6}, "Zr 4d": {"electrons_per_atom": 3.2, "centre_eV": -2.75, "lower_mark_eV": -7.3, "upper_mark_eV": -0.5}, "Sb 5s": {"electrons_per_atom": 1.5, "centre_eV": -9.97, "lower_mark_eV": -10.6, "upper_mark_eV": -8.0}, "Sb 5p": {"electrons_per_atom": 3.7, "centre_eV": -3.17, "lower_mark_eV": -5.2, "upper_mark_eV": -1.5}, "As 4s": {"electrons_per_atom": 1.5, "centre_eV": -12.2, "lower_mark_eV": -12.9, "upper_mark_eV": -10.6}, "As 4p": {"electrons_per_atom": 3.7, "centre_eV": -4.26, "lower_mark_eV": -5.8, "upper_mark_eV": -2.9}}, "states_at_the_fermi_level_per_eV_per_atom": 0.26, "mean_states_per_eV_per_atom_in_ranges_from_the_fermi_level": {"−1.5 to 0 eV": 0.4, "−0.3 to 0 eV": 0.25, "0 to 0.3 eV": 0.25, "0 to 1.5 eV": 0.52}, "shares_at_the_fermi_level_percent": {"Zr 4d": 50, "Hf 5d": 40, "Sb 5p": 3, "As 4p": 2, "the rest": 4}, "states_at_the_fermi_level_per_eV_per_atom_of_its_element": {"Hf 5d": 0.4, "Zr 4d": 0.51, "Sb 5s": 0.005, "Sb 5p": 0.035, "As 4s": 0.001, "As 4p": 0.023}}, "structure": {"cell": {"a": 3.919, "c": 13.254}, "sites": [["Hf", "2b", "1/3", "2/3", 0], ["Zr", "2b", "1/3", "2/3", 0.2849], ["Sb", "2b", "1/3", "2/3", 0.6409], ["As", "2a", 0, 0, 0.3948]], "relaxed_in": "r²SCAN", "starting_structure": "a calculated one from the Open Quantum Materials Database"}, "ground_state": {"method": "r²SCAN", "program": "our DFT code", "energy_above_hull_meV_per_atom": 0, "magnetic_order": "none"}, "notes_on_the_results": {"notes": ["Part of Hf 5d lies far down, among the s bands, which pull its lower mark down to −8.3 eV, so that isn't given as a value.", "Within 1.5 eV of the Fermi level the density of states, per eV and atom and averaged over about 0.1 eV, is highest (1.02) at the upper end of that range. Within 1.5 eV of the Fermi level it is lowest (0.23) at −0.10 eV."]}, "run_times": {"this_property": ["Our DFT code, r²SCAN single point with density of states (8 atoms, 363 k-points, 1,805-point k-mesh for the density of states): 78 s on 4 vCPUs (AMD EPYC)."]}}